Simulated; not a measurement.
{"material": "amorphous SiO₂/largely crystalline HfO₂ with an oxide layer of 75% Ac and 25% Sr", "family": "dipole layers between amorphous silica and largely crystalline hafnia", "design": {"dopant": "Ac", "codopant": "Sr", "share": 25}, "added_cations_1e14_per_cm2": {"Ac": 5.44, "Sr": 1.81}, "method": "Learned potentials made this structure. NEP89 quenched the two films, and PET-MAD relaxed them, and then, with every mass set to 25 u, melted the middle of the stack at 5000 K, held it at 3200 K for 4.5 ps, cooled it to 1400 K in 9 ps and then to 100 K, and relaxed it. r²SCAN at 500 eV (PAW, Γ point, dipole correction) then relaxed it for up to 12 steps, towards 0.12 eV/Å. Atoms tagged 0 stayed where the potentials put them, and those tagged 2 moved as one body. The undoped stacks' and crystalline oxides' values were calculated beforehand in the DFT code, with the same PAW files. A threshold shift is the vacuum step of a blank, which is the same stack with a layer of HfO₂, less this stack's.", "check_against_measurements": "This method missed its check: for six elements, differences between mean shifts were 0.32 V off, where 0.25 was allowed and predicting no change gives 0.44. That supports a large change's direction, and not its size. The other quantities are unchecked. No measured shift was compared for Ac. Measured with Sr alone, in other stacks: the most negative of five caps of unknown dose (Kirsch et al., Applied Physics Letters, 2008), whose shifts were 0.25 to 0.6 V in size (Sivasubramani et al., VLSI Symposium 2007).", "limits": "There is no silicon channel, gate metal or fixed charge, and the layer was put at the interface by hand. The potentials have no explicit long-range electrostatics. PET-MAD's energies favour large dipoles more than r²SCAN's do, so it probably exaggerates differences between layers. The slab's free faces can set its gap. The melt's height is fixed by an assumed volume for each oxide, which the added thickness mostly repeats.", "note": "This is one small glass. Its step scatters from glass to glass by 0.6 to 1.2 V, depending on the layer, so only the mean of many is a prediction. A state's shares are as the DFT code divides it among the atoms, and another division would give other shares.", "zero_of_the_shifts": "The blank only adds HfO₂ to HfO₂, which should shift nothing, yet its vacuum step lies 0.26 ± 0.05 V from that of the stack with no layer, for an unknown cause. So the zero of these shifts is unsure by about that much, and those from the blank were mostly more negative than the measured ones.", "threshold_shift_of_all_cells_V": {"mean": -0.721, "standard_error": 0.079, "cells": 128, "mean_from_the_stack_with_no_layer": -0.456}, "r2SCAN": {"vacuum_step_hafnia_less_silica_eV": -1.037, "slab_gap_eV": 4.001, "highest_filled_state_shares": {"O": 0.95, "Si": 0.0, "Hf": 0.04, "Ac": 0.0, "Sr": 0.01}, "lowest_empty_state_shares": {"O": 0.57, "Si": 0.03, "Hf": 0.12, "Ac": 0.16, "Sr": 0.14}, "threshold_shift_V": -0.907, "largest_force_left_eV_per_angstrom": 0.115, "dopants": {"Ac": {"effective_coordination_number": 5.55, "oxygen_bond_angstrom": 2.526, "share_of_its_oxygens_on_Si": 0.39, "share_of_its_oxygens_on_Hf": 0.57}, "Sr": {"effective_coordination_number": 4.61, "oxygen_bond_angstrom": 2.494, "share_of_its_oxygens_on_Si": 0.09, "share_of_its_oxygens_on_Hf": 0.91}}, "Si_O_Si_bridges": 44, "oxygens_on_one_Si": 8, "O_O_bonds": 0}, "structure_from_the_learned_potentials": {"cell_angstrom": [10.5, 10.5, 30.0], "elements": "O O O O O Si Si O Si Si Si Si O O O O O O Si O O O Si O Si Si O Si Si O O O O O O Si O O O O Si O O O O Si Si Si O O O Si Si Si O O O O O O O Si O O O Si O O Si Si O O Hf Hf O Hf Hf O Hf O O O O O Hf O O O O Hf O O Hf Hf Hf Hf Hf O Hf O O Hf Hf O O O O O O O O Hf O O Hf O Hf O O O O O Hf O O Hf O O O O O Hf O O O O Hf O Hf O O O Hf O O O Ac O O O O Sr Ac Ac O O Sr Ac Ac Ac O O O", "tags": "1110001010101101001111000100110001011100111010110101001111011100011100002121211222111211111221211111222121112222222222212111111221222111211212221111111111111111111", "positions_angstrom": [[7.354, 0.545, 9.885], [1.01, 7.959, 9.571], [9.432, 4.799, 12.596], [3.056, 2.138, 5.472], [9.836, 2.84, 7.764], [6.588, 8.017, 8.721], [8.5, 5.536, 11.549], [6.633, 6.939, 7.517], [2.607, 8.232, 9.409], [5.746, 5.693, 7.029], [6.386, 3.305, 11.424], [9.728, 3.36, 6.21], [9.4, 9.698, 10.738], [3.74, 9.756, 13.052], [7.892, 8.933, 8.566], [2.366, 0.505, 11.111], [4.562, 0.267, 6.639], [6.863, 2.815, 7.704], [6.532, 7.85, 11.868], [0.123, 0.978, 12.271], [6.714, 1.754, 12.046], [6.369, 7.558, 10.273], [1.737, 2.535, 6.305], [1.404, 1.349, 7.381], [3.181, 6.99, 6.884], [0.371, 6.53, 10.037], [0.522, 5.616, 8.713], [4.098, 9.515, 7.505], [10.077, 9.953, 12.219], [4.4, 8.51, 15.246], [2.936, 9.624, 8.657], [5.341, 8.984, 8.394], [10.031, 4.957, 6.335], [9.208, 9.783, 13.553], [1.696, 6.51, 6.483], [1.245, 1.658, 11.292], [3.285, 8.491, 10.865], [0.219, 6.9, 14.055], [3.284, 7.019, 8.519], [5.412, 4.876, 8.39], [3.538, 10.002, 11.448], [0.53, 1.824, 9.853], [5.248, 7.598, 12.821], [1.871, 3.975, 7.074], [5.641, 4.07, 12.652], [6.883, 3.196, 6.11], [1.167, 7.388, 12.84], [5.807, 4.175, 14.303], [3.531, 8.483, 6.383], [2.712, 7.292, 13.45], [0.426, 2.668, 5.349], [4.047, 8.273, 13.711], [5.512, 3.273, 8.504], [0.095, 1.511, 8.337], [9.301, 6.378, 10.396], [7.532, 4.35, 10.938], [1.154, 6.334, 11.534], [0.816, 8.884, 12.362], [6.562, 4.777, 5.98], [4.881, 0.179, 10.849], [6.837, 9.504, 12.06], [8.596, 10.123, 9.375], [9.449, 0.382, 8.239], [4.343, 6.039, 6.304], [8.344, 2.953, 5.502], [6.434, 0.36, 11.179], [5.519, 2.938, 10.1], [7.653, 6.754, 12.333], [0.892, 5.282, 7.175], [4.426, 1.811, 6.262], [4.299, 2.592, 7.685], [5.72, 2.302, 5.414], [7.351, 1.771, 24.221], [0.477, 3.212, 20.44], [2.098, 0.628, 24.64], [0.687, 6.398, 20.495], [3.851, 1.778, 24.22], [5.844, 4.398, 21.016], [0.962, 3.744, 17.086], [2.095, 5.881, 24.648], [0.348, 3.031, 22.642], [9.098, 8.321, 24.589], [3.013, 6.669, 19.974], [8.066, 1.338, 19.567], [3.781, 2.133, 20.553], [5.603, 0.627, 24.643], [8.793, 6.586, 16.915], [0.244, 4.929, 19.074], [4.254, 0.962, 18.895], [7.284, 3.04, 20.588], [7.067, 9.049, 18.78], [0.346, 5.556, 22.833], [3.846, 7.031, 24.218], [6.238, 0.341, 19.24], [9.099, 9.689, 23.111], [4.884, 5.652, 19.741], [7.483, 7.986, 20.483], [3.89, 3.734, 19.453], [8.674, 5.424, 18.549], [9.15, 6.653, 20.254], [9.096, 5.879, 24.651], [0.348, 1.774, 24.221], [5.6, 9.692, 23.115], [5.596, 9.667, 20.899], [5.598, 5.883, 24.647], [3.986, 8.593, 18.381], [0.585, 3.793, 15.116], [1.828, 1.749, 20.597], [7.351, 0.306, 22.823], [5.598, 3.07, 24.595], [9.099, 3.066, 24.603], [2.098, 9.695, 23.112], [2.095, 8.322, 24.584], [0.347, 8.282, 22.631], [7.349, 7.028, 24.22], [0.347, 0.309, 22.825], [9.098, 4.438, 23.128], [7.358, 3.029, 22.642], [5.594, 8.324, 24.59], [6.889, 6.308, 18.988], [3.849, 8.283, 22.632], [9.105, 3.928, 20.955], [2.47, 7.185, 17.854], [1.749, 4.623, 21.047], [1.832, 5.522, 16.903], [8.572, 2.081, 17.715], [2.293, 9.51, 21.005], [7.353, 8.278, 22.633], [3.847, 5.556, 22.835], [6.557, 1.3, 17.352], [3.852, 0.309, 22.827], [5.598, 4.444, 23.125], [2.1, 3.069, 24.595], [9.157, 0.803, 16.31], [7.357, 3.753, 18.637], [9.284, 3.907, 17.033], [0.346, 7.03, 24.217], [5.494, 7.195, 20.828], [3.923, 8.548, 20.474], [9.097, 0.623, 24.641], [8.877, 9.374, 21.002], [7.35, 5.555, 22.834], [2.095, 4.442, 23.124], [3.85, 3.031, 22.638], [1.852, 2.964, 11.958], [7.57, 8.937, 15.605], [9.914, 8.63, 15.776], [0.904, 7.71, 19.062], [6.891, 3.062, 14.813], [2.499, 2.494, 16.91], [5.789, 1.727, 20.751], [0.309, 10.208, 19.974], [7.414, 0.526, 14.677], [6.174, 7.501, 16.799], [1.678, 8.644, 16.698], [10.489, 2.282, 18.631], [3.234, 10.393, 16.86], [2.21, 4.436, 13.647], [8.895, 4.998, 14.851], [4.716, 3.296, 17.235], [6.373, 5.556, 14.936], [4.296, 3.873, 14.834], [4.448, 5.84, 17.759]]}, "structure_after_r2SCAN": {"cell_angstrom": [10.5, 10.5, 30.0], "elements": "O O O O O Si Si O Si Si Si Si O O O O O O Si O O O Si O Si Si O Si Si O O O O O O Si O O O O Si O O O O Si Si Si O O O Si Si Si O O O O O O O Si O O O Si O O Si Si O O Hf Hf O Hf Hf O Hf O O O O O Hf O O O O Hf O O Hf Hf Hf Hf Hf O Hf O O Hf Hf O O O O O O O O Hf O O Hf O Hf O O O O O Hf O O Hf O O O O O Hf O O O O Hf O Hf O O O Hf O O O Ac O O O O Sr Ac Ac O O Sr Ac Ac Ac O O O", "tags": "1110001010101101001111000100110001011100111010110101001111011100011100002121211222111211111221211111222121112222222222212111111221222111211212221111111111111111111", "positions_angstrom": [[7.332, 0.552, 9.823], [0.968, 7.964, 9.518], [9.395, 4.734, 12.687], [3.056, 2.138, 5.472], [9.836, 2.84, 7.764], [6.588, 8.017, 8.721], [8.49, 5.486, 11.618], [6.633, 6.939, 7.517], [2.57, 8.229, 9.394], [5.746, 5.693, 7.029], [6.305, 3.226, 11.425], [9.728, 3.36, 6.21], [9.348, 9.681, 10.736], [3.804, 9.784, 12.974], [7.892, 8.933, 8.566], [2.325, 0.507, 11.111], [4.562, 0.267, 6.639], [6.863, 2.815, 7.704], [6.508, 7.79, 11.82], [0.049, 0.939, 12.277], [6.69, 1.69, 12.006], [6.352, 7.476, 10.232], [1.737, 2.535, 6.305], [1.404, 1.349, 7.381], [3.181, 6.99, 6.884], [0.342, 6.528, 10.028], [0.522, 5.616, 8.713], [4.098, 9.515, 7.505], [9.969, 9.926, 12.254], [4.364, 8.552, 15.139], [2.936, 9.624, 8.657], [5.341, 8.984, 8.394], [10.031, 4.957, 6.335], [9.035, 9.671, 13.523], [1.696, 6.51, 6.483], [1.169, 1.626, 11.302], [3.25, 8.496, 10.839], [0.237, 6.789, 13.914], [3.284, 7.019, 8.519], [5.412, 4.876, 8.39], [3.524, 10.024, 11.381], [0.483, 1.786, 9.848], [5.218, 7.561, 12.759], [1.871, 3.975, 7.074], [5.394, 3.876, 12.578], [6.883, 3.196, 6.11], [1.162, 7.405, 12.768], [5.251, 3.819, 14.21], [3.531, 8.483, 6.383], [2.692, 7.346, 13.368], [0.426, 2.668, 5.349], [4.014, 8.272, 13.604], [5.512, 3.273, 8.504], [0.095, 1.511, 8.337], [9.29, 6.28, 10.425], [7.464, 4.306, 11.06], [1.172, 6.351, 11.46], [0.75, 8.893, 12.34], [6.562, 4.777, 5.98], [4.851, 0.187, 10.737], [6.77, 9.452, 11.951], [8.591, 10.128, 9.371], [9.449, 0.382, 8.239], [4.343, 6.039, 6.304], [8.344, 2.953, 5.502], [6.401, 0.339, 11.103], [5.501, 2.894, 10.064], [7.627, 6.723, 12.328], [0.892, 5.282, 7.175], [4.426, 1.811, 6.262], [4.299, 2.592, 7.685], [5.72, 2.302, 5.414], [6.846, 1.055, 24.061], [-0.019, 2.538, 20.296], [1.593, -0.089, 24.48], [0.23, 5.734, 20.28], [3.346, 1.062, 24.06], [5.308, 3.687, 20.876], [0.46, 3.052, 16.932], [1.59, 5.165, 24.488], [-0.157, 2.315, 22.482], [8.593, 7.605, 24.429], [2.542, 5.976, 19.786], [7.536, 0.65, 19.466], [3.297, 1.524, 20.352], [5.098, -0.089, 24.483], [8.307, 5.88, 16.797], [-0.228, 4.236, 18.909], [3.75, 0.294, 18.776], [6.765, 2.347, 20.444], [6.62, 8.404, 18.648], [-0.159, 4.84, 22.673], [3.341, 6.315, 24.058], [5.716, -0.331, 19.106], [8.594, 8.973, 22.951], [4.442, 4.973, 19.552], [6.978, 7.307, 20.332], [3.424, 3.1, 19.216], [8.182, 4.746, 18.427], [8.693, 5.994, 20.094], [8.591, 5.163, 24.491], [-0.158, 1.058, 24.061], [5.095, 8.976, 22.955], [5.118, 8.952, 20.746], [5.093, 5.167, 24.487], [3.565, 7.936, 18.258], [-0.002, 3.2, 15.031], [1.357, 1.1, 20.448], [6.846, -0.41, 22.663], [5.093, 2.353, 24.435], [8.594, 2.35, 24.443], [1.592, 8.979, 22.952], [1.59, 7.606, 24.424], [-0.158, 7.566, 22.471], [6.844, 6.312, 24.06], [-0.158, -0.407, 22.665], [8.593, 3.722, 22.968], [6.853, 2.313, 22.482], [5.089, 7.607, 24.43], [6.419, 5.663, 18.872], [3.344, 7.567, 22.472], [8.596, 3.244, 20.794], [2.077, 6.475, 17.666], [1.271, 3.94, 20.89], [1.428, 4.785, 16.733], [8.07, 1.4, 17.638], [1.774, 8.777, 20.845], [6.848, 7.562, 22.473], [3.342, 4.839, 22.675], [6.058, 0.61, 17.199], [3.347, -0.407, 22.667], [5.093, 3.727, 22.965], [1.595, 2.352, 24.435], [8.696, 0.141, 16.273], [6.818, 3.091, 18.526], [8.751, 3.211, 16.95], [-0.159, 6.314, 24.057], [4.991, 6.485, 20.706], [3.431, 7.837, 20.32], [8.592, -0.094, 24.481], [8.393, 8.687, 20.854], [6.845, 4.839, 22.674], [1.59, 3.726, 22.964], [3.345, 2.315, 22.478], [1.724, 2.976, 11.877], [7.267, 8.282, 15.362], [9.572, 8.159, 15.644], [0.436, 7.009, 18.817], [6.192, 2.604, 14.827], [1.968, 1.784, 16.744], [5.268, 1.03, 20.629], [-0.179, 9.54, 19.796], [6.84, -0.086, 14.678], [5.781, 6.954, 16.682], [1.414, 7.919, 16.48], [9.97, 1.569, 18.534], [2.794, 9.79, 16.747], [1.51, 4.38, 13.679], [8.285, 4.312, 14.82], [4.186, 2.691, 16.943], [5.892, 5.155, 14.87], [3.713, 3.605, 14.632], [4.013, 5.244, 17.569]]}, "run_times": ["melt and quench of 2 cells with the learned potential PET-MAD, 64 runs (163 atoms): 2,123 to 6,211 s each on 4 vCPUs (AMD EPYC, Intel Xeon).", "r²SCAN relaxation, 128 runs (163 atoms): 343 to 2,501 s each on 16 vCPUs (AMD EPYC, Intel Xeon).", "HSE06 single point, 4 runs (163 atoms): 776 to 2,224 s each on 16 vCPUs (AMD EPYC, Intel Xeon)."]}